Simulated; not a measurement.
{"formula": "Tb2Co3Si5", "space_group": "C2/c", "property": "magnetic ground state among collinear orders", "method": {"name": "r²SCAN", "program": "our DFT code", "known_error": "On metals of V to Ni other than oxides and halides in our tests, it told rightly whether a magnet has a net moment or is an antiferromagnet in 82 of 96, made strong magnets' net moments 14% too large on average, and gave moments to 13 of 22 that have no magnetic order. Its competing phases and elements may have used one too. Put on one zero, their energies agreed within 0.13 meV per atom in nine of ten, but about one magnetic run in fifty ended in another state."}, "notes": ["The moments are spins alone, and a site's is that within a sphere whose radius is about 0.4 of its atom's shortest bond.", "A label such as Co1 counts that element's sites, in the structure's order.", "Tb is calculated as trivalent, with its 4f electrons held in the core, so their moment and levels are left out. Its PAW file is pslibrary's, regenerated with an added f projector that was set by agreement with VASP.", "r²SCAN can give a metal moments that are too large, or that the real one lacks, and can choose the wrong order."], "caution": "Some of these results are doubtful; see the notes after them.", "values": {"magnetic_order_without_4f_moments": "antiferromagnetic", "kind_of_order_is_decided_in_this_method": false, "net_moment_without_4f_moments_μB_per_formula_unit": 0.0, "site_moments_without_4f_moments_μB": {"Co1": [0.65, -0.65], "Co2": [0.12, -0.12]}, "list_of_orders": [{"order": "the ground state's order (spins opposed in none of the Co1–Co1 pairs at 2.75 Å and all at 7.30 Å)", "energy_meV_per_magnetic_atom": -2.6}, {"order": "parallel spins", "energy_meV_per_magnetic_atom": 0}, {"order": "spins opposed in none of the Co1–Co1 pairs at 2.75 Å and half at 7.30 Å", "energy_meV_per_magnetic_atom": 2.3}, {"order": "spins opposed in half of the Co1–Co1 pairs at 2.75 Å and none at 7.30 Å (0.5 μB on Co)", "energy_meV_per_magnetic_atom": 40}]}, "structure": {"cell": {"a": 10.709, "b": 11.379, "c": 5.491, "beta": 118.74}, "sites": [["Tb", "8f", 0.2344, 0.1349, 0.2363], ["Co", "4e", 0, 0.5045, 0.25], ["Co", "8f", 0.0994, 0.1375, 0.6276], ["Si", "4e", 0, 0.0118, 0.25], ["Si", "4e", 0, 0.2676, 0.25], ["Si", "4e", 0, 0.7162, 0.25], ["Si", "8f", 0.1606, 0.4, 0.1632]], "relaxed_in": "r²SCAN", "starting_structure": "a calculated one from the Materials Project"}, "ground_state": {"method": "r²SCAN", "program": "our DFT code", "energy_above_hull_meV_per_atom": 0}, "notes_on_the_results": {"notes": ["By their coarse meshes of k-points, the list's energies can be several meV off.", "The magnetic order is undecided, since the lowest states are too close to rank with confidence. One of them has a net moment of 0.8 μB per formula unit, and the values are for another. Spins are parallel out to 5.49 Å, and opposed in all of the Co1–Co1 pairs at 7.30 Å and in all at 7.46 Å. The spins form alternating (010) layers, 5.7 Å apart.", "This is the lowest state found from ten collinear starts. The list's distances and energies, per magnetic atom, are from rougher runs with fewer k-points, on the structure relaxed from parallel spins. With the two compared states relaxed and with the full k-points, this state lies 3.8 meV per magnetic atom below parallel spins. The list leaves out further states, from +43 up. The atoms that count as magnetic here are 1/3 of the Co."]}}